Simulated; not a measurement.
{"formula": "CuCl", "space_group": "F-43m", "property": "the optical frequencies, with the atoms that move in each", "method": {"name": "lattice dynamics at Γ, starting from the crystal as relaxed in BLYP", "program": "our DFT code", "run_in": "BLYP", "as_run": ["Our DFT code calculated the vibrations at Γ by perturbation theory in BLYP, for the relaxed crystal."], "in_general": "The harmonic frequencies at the zone centre of the primitive cell are calculated in the ground state's own method and magnetic order, for a metal or an insulator. They leave out the longitudinal shift, anharmonicity and the rest of the zone, so they can't show that a crystal is stable. Against 15 or more crystals' measurements, r²SCAN's and HSE06's highest frequency was typically 2 or 3% off, more if soft. Our DFT code gives the force constants, or VASP the forces on displaced atoms, from which our own scripts take them. The scripts impose the crystal's symmetry and the acoustic sum rule, and find the modes."}, "notes": ["Our DFT code calculated the vibrations at Γ by perturbation theory in BLYP, for the relaxed crystal."], "structure": {"cell": {"a": 5.561}, "sites": [["Cu", "4a", 0, 0, 0], ["Cl", "4c", 0.25, 0.25, 0.25]], "relaxed_in": "BLYP", "starting_structure": "a measured one from the Crystallography Open Database"}, "values": {"lowest_optical_vibration_at_Γ_in_cm⁻¹": 101, "highest_vibration_at_Γ_without_the_longitudinal_shift_in_cm⁻¹": 101}, "notes_on_the_results": {"notes": ["Optical vibrations at Γ in cm⁻¹: 101 (×3). Its kinetic energy is 64% Cl and 36% Cu. In a polar crystal these are the transverse frequencies.", "Each element's frequency in cm⁻¹, if one of its atoms moved in every primitive cell, all in step, with the other atoms held, as a root mean square over sites and directions: Cu 60 and Cl 81. That leaves out the forces between an atom and its own copies, the nearest 3.9 Å away, so an atom that moved alone could be far faster. The root mean square of all the frequencies at Γ, with the three acoustic ones as zero, is 71 cm⁻¹."]}, "run_times": {"this_calculation": ["Our DFT code, BLYP DFPT Γ-point phonons with their ground state (2 atoms, 1,024 k-points): 6 s on 4 vCPUs (Intel Xeon)."]}}